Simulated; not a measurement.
{"formula": "CaGaSn", "space_group": "P6_3/mmc", "property": "phonon-limited electrical resistivity", "method": {"name": "Harmonic phonons and their coupling to the electrons by linear response in r²SCAN, without spin–orbit coupling, and then the Boltzmann equation, whose result our own script scales to the converged plasma energy", "program": "dft", "known_error": "In our tests it gave 0.35 to 1.6 times the measured resistivities of 37 compounds, and typically 0.85 times."}, "notes": ["The mesh of phonons stands for a supercell 13 Å wide. The electrons' smearing of 0.4 eV, with which the phonons were calculated, can hide a weak charge-density wave. For the sums over the Fermi surface, the phonons and their coupling were interpolated onto a much denser mesh.", "The resistivity that is given without an axis is the inverse of the conductivity's mean over directions, the mean free path is a mean too, and the plasma energy a root mean square.", "In our tests on 20 superconductors, λ in r²SCAN was typically 1.5 times the value inferred from experiment."], "values": {"resistivity_300K_microohm_cm": 45, "resistivity_by_axis_300K_microohm_cm": {"a": 52, "c": 35}, "resistivity_rise_300K_percent_per_K": 0.35, "resistivity_77K_microohm_cm": 8.3, "resistivity_of_8nm_wire_along_best_of_three_axes_300K_microohm_cm": 100, "current_weighted_mean_free_path_300K_nm": 24, "drude_lifetime_300K_fs": 39, "electronic_thermal_conductivity_by_wiedemann_franz_300K_W_per_m_K": 16, "plasma_energy_eV": 1.7, "plasma_energy_by_axis_eV": {"a": 1.6, "c": 1.9}, "root_mean_square_fermi_speed_1e6_m_per_s": 0.55, "states_of_both_spins_at_fermi_level_per_eV_per_atom": 0.09, "electron_phonon_coupling_lambda": 0.1, "transport_electron_phonon_coupling": 0.1, "phonon_energy_below_which_half_of_the_transport_coupling_lies_meV": 11, "phonon_energy_below_which_half_of_the_resistivity_at_77K_lies_meV": 8.5}, "structure": {"cell": {"a": 4.468, "c": 17.753}, "sites": [["Ca", "2a", 0, 0, 0], ["Ca", "2b", 0, 0, 0.25], ["Ga", "4f", "1/3", "2/3", 0.1665], ["Sn", "4f", "1/3", "2/3", 0.6146]], "relaxed_in": "r²SCAN", "starting_structure": "a calculated one from the Materials Project"}, "ground_state": {"method": "r²SCAN", "program": "dft", "energy_above_hull_meV_per_atom": 0, "magnetic_order": "none"}, "notes_on_the_results": {"notes": ["In μΩ cm, the resistivity is 1207 times the transport coupling, λ_tr, over the square of the plasma energy in eV, times 0.97 for how fully 300 K excites the phonons, and times 1.03 for the rest: the current favours the states that scatter least, and the bands change within kT of the Fermi level. The rise with temperature and the value at 77 K are by Ziman's formula, which at 77 K lay 10 to 80% above the full Boltzmann equation in our tests.", "The wire is a square one along c, the best of three directions at right angles, whose walls scatter every electron diffusely. Wires in other directions may differ: in our two tests on cubic metals, they gave up to 7% more in NiAl, and about twice as much in ReO₃.", "The mean free path isn't scaled to the converged plasma energy, and its convergence with the mesh for the Fermi surface wasn't checked. With an eighth of the points on the mesh for the Fermi surface, the resistivity comes out within 1%, and the wire's differs by under 1%. The density of states on the mesh for the Fermi surface is 5% below the converged one, so λ is probably about as much too low. The figure that is given for the states at the Fermi level is the converged one, and not the mesh's. The phonons' own mesh wasn't refined. The phonons were calculated directly at none of the wavevectors that would double the primitive cell, so an instability there could be missed."]}, "run_times": {"this_property": ["r²SCAN single point, 2 runs (12 atoms): 7 s (50 k-points) and 26 s (363 k-points) on 4 vCPUs (Intel Xeon).", "r²SCAN relaxation (12 atoms, 243 k-points, 2 steps): 18 s on 4 vCPUs (Intel Xeon Platinum 8488C).", "r²SCAN DFPT electron–phonon coupling with its ground state, Boltzmann resistivity and Eliashberg equations (12 atoms, 72 k-points, 9-point q-mesh, 1,944-point fine k- and q-mesh): 25 min on 60 vCPUs (AMD EPYC).", "Together these used 25 vCPU-hours."]}}